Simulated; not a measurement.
{"formula": "Sr2RhIr3Ge4", "space_group": "P-4m2", "property": "electric field gradients and quadrupole couplings", "method": {"name": "r²SCAN", "program": "dft", "known_error": "These runs use's own PAW data, which differ from the ground state's."}, "notes": ["The gradients are for atoms at rest. Vzz is the tensor's principal value of largest size. A coupling is the size of eQVzz/h, for the isotope's tabulated quadrupole moment Q (Stone, IAEA, INDC(NDS)-0833, 2021). A site's number counts its element's sites in the structure's order.", "Spin–orbit coupling is left out, which can move the gradients at and beside Ir. In our tests it moved some heavy elements' by next to nothing, and Bi's in Bi₂Se₃ by over half."], "caution": "Some of these results are doubtful; see the notes after them.", "values": {"sites": {"Sr": {"Vzz_1e21_V_per_m2": 1.67, "asymmetry": 0.42, "isotope": "87Sr", "quadrupole_coupling_size_MHz": 12.3, "highest_NQR_line_MHz": 2.02}, "Rh": {"Vzz_1e21_V_per_m2": 1.87, "asymmetry": 0.0}, "Ir1": {"Vzz_1e21_V_per_m2": 12.2, "asymmetry": 0.0, "Vzz_axis": "along c", "isotope": "191Ir", "quadrupole_coupling_size_MHz": 242, "highest_NQR_line_MHz": 121}, "Ir2": {"Vzz_1e21_V_per_m2": -11.7, "asymmetry": 0.01, "Vzz_axis": "along c (towards a neighbouring Ge)", "isotope": "191Ir", "quadrupole_coupling_size_MHz": 231, "highest_NQR_line_MHz": 115}, "Ge1": {"Vzz_1e21_V_per_m2": -6.4, "asymmetry": 0.0, "isotope": "73Ge", "quadrupole_coupling_size_MHz": 30.3, "highest_NQR_line_MHz": 5.05}, "Ge2": {"Vzz_1e21_V_per_m2": -6.04, "asymmetry": 0.0, "isotope": "73Ge", "quadrupole_coupling_size_MHz": 28.6, "highest_NQR_line_MHz": 4.77}, "Ge3": {"Vzz_1e21_V_per_m2": -4.61, "asymmetry": 0.46, "isotope": "73Ge", "quadrupole_coupling_size_MHz": 21.8, "highest_NQR_line_MHz": 3.58}}}, "structure": {"cell": {"a": 4.294, "c": 10.189}, "sites": [["Sr", "2g", 0, 0.5, 0.2508], ["Rh", "1a", 0, 0, 0], ["Ir", "1b", 0.5, 0.5, 0], ["Ir", "2g", 0, 0.5, 0.6258], ["Ge", "1c", 0.5, 0.5, 0.5], ["Ge", "1d", 0, 0, 0.5], ["Ge", "2g", 0, 0.5, 0.8749]], "relaxed_in": "r²SCAN", "starting_structure": "a calculated one from the Alexandria database"}, "ground_state": {"method": "r²SCAN", "program": "dft", "energy_above_hull_meV_per_atom": 62, "magnetic_order": "none"}, "notes_on_the_results": {"notes": ["By Löwdin's projections in the DFT code, Ir1's d orbitals hold 8.10 electrons, and dxy + dx²−y² − (dxz + dyz)/2 − dz² is −0.23, with z along the axis of Vzz; Ir2's d orbitals hold 8.15 electrons, and dxy + dx²−y² − (dxz + dyz)/2 − dz² is 0.00, with z along the axis of Vzz. These counts move charge from anions to cations, so they compare only between sites with like neighbours, and to about 0.03 electron. A positive imbalance makes Vzz more positive, but uneven p orbitals, which aren't counted, often outweigh it.", "The gradient at Ir1 and Ir2 is less sure than the known error says.", "At Sr, Rh, Ge1, Ge2 and Ge3, a coarser mesh of k-points may change the gradient by up to a quarter, or by 0.04 × 10²¹ V/m² where it is small."]}, "run_times": {"this_property": ["r²SCAN single point with electric field gradients (10 atoms, 2,250 k-points): 5.2 min on 4 vCPUs (Intel Xeon).", "r²SCAN single point with electric field gradients on a coarser k-mesh as a check (10 atoms, 968 k-points): 88 s on 4 vCPUs (Intel Xeon).", "r²SCAN single point (10 atoms, 486 k-points): 38 s on 4 vCPUs (AMD EPYC).", "Together these used 29 vCPU-minutes."]}}